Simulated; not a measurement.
{"fragment": "MoCl", "formula": "MoCl", "face": "Mo₃Si(110)", "about": "Part of a network of reactions for the thermal atomic layer deposition of Mo3Si on itself. The slab was cut from the crystal at rev-vdW-DF2's lattice (a = 4.891 Å), and is 6.7 Å thick, with its lowest 44% of atoms held and Si outermost. In rev-vdW-DF2 it had the lowest surface energy of 15 endings of 5 low-index faces that aren't polar, each in its smallest cell, at chemical potentials midway between those of the film's equilibria with its two neighbouring solids. In rev-vdW-DF2's tests of this slab with Cl, CO and an adatom, a finer k-mesh than the energies' moved an energy of adsorption by up to 0.008 eV (0.5%), a wider cell (where the site was the same) by 0.005 eV (0.3%), and more held layers by 0.05 eV (3.1%), where the percentages are of those energies' mean size.", "method": "Plane-wave PAW DFT. rev-vdW-DF2 made the structures and vibrations, from starts that learned potentials proposed, and r²SCAN+rVV10, optB88-vdW and RPBE are single points on those structures. optB88-vdW is close kin to rev-vdW-DF2, so their agreement shows little, and RPBE has no dispersion, so it binds large fragments too weakly. A star marks what is adsorbed. Each fragment is alone in its cell on a clean face, where a film that grows is crowded and rough. Energies are electronic, with no zero-point energy unless they say so. The slab is Mo48Si24, with its lowest 32 atoms held, in a cell of 1.35 nm² by 22.5 Å, with a dipole correction. Its k-mesh is 2×2 shifted for structures and 3×3 shifted for energies, which are extrapolated from a Gaussian smearing of 0.2 eV. Each energy had a search for lower electronic states. rev-vdW-DF2's also tested for a magnet, and the other methods have spin only where it found one. Free molecules and solids were relaxed in rev-vdW-DF2 too, in cells and meshes of their own, and each method has one cutoff for them and the slab. Atoms count as bonded within 1.22 times the sum of their covalent radii plus 0.1 Å, and hollows of different stacking aren't told apart. Wavenumbers are with the slab held still, so by the reduced mass the stretch of a bond to one of its atoms is too low, by up to about half where that atom is much the lighter.", "search": "The learned potential PET-MAD relaxed 40 starts, which were made by docking it at random sites. It then tried 16 changes to the lowest. Another learned potential relaxed 48 more starts. DFT relaxed 4 of the proposed structures.", "known_errors": ["Against 9 binding energies of H, O and small molecules on Ru, Rh and Ir, derived from measurements, the mean absolute error was 0.33 eV (29% of the mean size) in rev-vdW-DF2, 0.49 (43%) in r²SCAN+rVV10, 0.33 (29%) in optB88-vdW and 0.29 (25%) in RPBE. In rev-vdW-DF2, all of them were too strong. RPBE's error is mostly that of NH₃ and two alkanes, which it binds too weakly or not at all. In rev-vdW-DF2, 7 differences between them of over 0.2 eV (0.61 on average) were 25% off, and 100% had the right sign. So rev-vdW-DF2 missed our pass mark (0.2 eV and 25%, with differences under 50% off and 85% right in sign). Trends between faces are barely tested. No measured case had a halogen, a precursor or a large ligand, or was on Mo or a compound.", "In all 26 whole reactions that were checked against tabulated enthalpies (of metal halides, carbonyls and RuO₄), all four methods put the way from the gaseous precursor to the film too far uphill, by a mean 1.6 to 1.9 eV a molecule (47% to 57% of the mean size). Their spread doesn't show this error, and how it's shared among the steps is unknown.", "A random 75 early fragments were searched again, about three times as hard and from another seed. In rev-vdW-DF2 that found a state over 0.1 eV lower (3% of a mean formation energy) in 6 of them, by at most 0.8 eV. The larger ones among them had had about 50 to 65 starts on PET-MAD, where later ones have 112."], "formation_energy_eV": {"reaction": "Mo(solid) + HCl(g) → MoCl* + 0.5 H2(g)", "rev-vdW-DF2": -0.79, "r²SCAN+rVV10": -0.81, "optB88-vdW": -0.86, "RPBE": -0.65, "range": "0.21 eV, 27% of their mean size (0.07 eV without RPBE)", "signs": "agree"}, "in_rev-vdW-DF2": {"bonded": "Mo to 3 Mo and 3 Si", "bonds_to_the_slab_Å": {"Mo1–Mo(s)": [2.44, 2.87, 2.87], "Mo1–Si(s)": [2.54, 2.73, 2.73]}, "own_bonds_Å": {"Mo1–Cl2": 2.29}, "bader_charge_e": 0.05, "bader_charges_e": {"Mo1": 0.58, "Cl2": -0.53}, "work_function_eV": {"clean": 4.7, "with_it": 5.12}, "d_band_centre_of_the_bonded_atoms_when_clean_eV": -0.36, "largest_move_of_a_slab_atom_Å": 0.16, "wavenumbers_cm-1": "34 43 97 152 182 376", "poses_and_their_eV_above_it_on_the_structures_mesh": [["Mo to 3 Mo and 3 Si", 0.0], ["Mo to 3 Mo and 2 Si; Cl to 1 Mo", 0.48]], "structure_Å": "Mo1 0.00 0.00 0.92; Cl2 0.04 0.05 3.21; Mo(s) 0.62 -1.28 -1.57; Mo(s) -1.41 0.16 -1.57; Mo(s) 1.07 1.52 -0.66; Si(s) -1.31 2.24 0.10; Si(s) 2.55 -0.49 0.10; Si(s) -1.38 -1.95 0.07"}, "run_times": ["a search for a fragment's poses with the learned potential PET-MAD (74 atoms): 202 s on 16 vCPUs (AMD EPYC).", "relaxations with a learned potential, and not DFT (74 atoms): 9 s on one shared H100.", "rev-vdW-DF2 relaxation of a slab, 5 runs (72 to 74 atoms): 31 to 177 s each on 16 vCPUs (AMD EPYC).", "rev-vdW-DF2 single point on a slab, with a search for lower electronic states, 3 runs (72 to 74 atoms): 19 to 314 s each on 16 vCPUs (AMD EPYC).", "r²SCAN+rVV10 single point on a slab, with a search for lower electronic states, 2 runs (72 to 74 atoms): 95 to 184 s each on 16 vCPUs (AMD EPYC).", "optB88-vdW single point on a slab, with a search for lower electronic states, 2 runs (72 to 74 atoms): 30 to 59 s each on 16 vCPUs (AMD EPYC).", "RPBE single point on a slab, with a search for lower electronic states, 2 runs (72 to 74 atoms): 39 to 45 s each on 16 vCPUs (AMD EPYC).", "rev-vdW-DF2 force constants of an adsorbate by finite differences in the DFT code (74 atoms): 176 s on 16 vCPUs (AMD EPYC)."]}